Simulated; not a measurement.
{"formula": "Ca3RuGa3", "space_group": "C2/m", "property": "optical response and colour of a metal", "method": {"name": "r²SCAN", "program": "dft", "known_error": "In our tests on 21 metals, its reflectance near 633 nm missed the measured one by 4 percentage points in the median, but by 19 to 28 in copper, TiN and AuAl₂, and in an earlier test by 38 in VN."}, "notes": ["The spectrum is that of independent particles, without local fields or spin–orbit coupling. The free electrons' damping isn't calculated, but taken as 0.1 eV. The transitions between bands are smeared by 0.1 eV, and their lifetimes, which would smooth peaks and dips, are left out.", "A reflectance is a flat surface's at normal incidence, and the colour is that of its mirror reflection in daylight. They and ε are means over polarisations. The film is free-standing and has that mean ε, and the sunlight is AM1.5G. The sphere is far smaller than the wavelength, and a value for a range is a mean over photon energy.", "The lowest plasmon is taken as the first energy at which ε₁ rises through zero with an ε₂ under 2, or under 5 if that zero is sharp. The strongest peak of energy loss can lie far higher. Over 8 eV ε₁ often grazes zero, so the plasmon can be many eV wide, and another zero could have counted. Its energy hasn't been tested against measurement."], "structure": {"cell": {"a": 10.778, "b": 4.439, "c": 14.764, "beta": 111.27}, "sites": [["Ca", "4i", 0.026, 0, 0.3873], ["Ca", "4i", 0.1025, 0, 0.9241], ["Ca", "4i", 0.2565, 0, 0.2319], ["Ru", "4i", 0.2628, 0, 0.5904], ["Ga", "4i", 0.3455, 0, 0.4524], ["Ga", "4i", 0.3964, 0, 0.9221], ["Ga", "4i", 0.4289, 0, 0.7559]], "relaxed_in": "r²SCAN", "starting_structure": "a calculated one from the Alexandria database"}, "values": {"unscreened_plasma_energy_of_free_electrons_eV": 2.54, "least_unscreened_plasma_energy_over_polarisations_eV": 1.3, "polarisation_of_plasmon_and_onset": "in the direction in which the crystal conducts best", "lowest_plasmon_eV": 12.74, "interband_onset_eV": null, "reflectance_percent": {"450 nm": 47, "550 nm": 52, "633 nm": 51, "650 nm": 51}, "permittivity_at_633_nm": {"ε1": -1.7, "ε2": 15}, "interband_ε2": {"0.5 eV": 57, "0.75 eV": 35, "1 eV": 25, "1.25 eV": 21, "1.5 eV": 18, "2 eV": 15, "3 eV": 8.2, "5 eV": 5.2}, "plasmonic_quality_−ε1/ε2_at_633_nm": 0.11, "colour_CIELAB": {"L*": 77, "a*": -2, "b*": 4, "C*": 5}, "sunlight_absorbed_by_an_opaque_piece_percent": 45, "daylight_through_a_10_nm_film_percent": 32, "width_of_hyperbolic_range_eV": 0.0, "absorption_of_a_small_sphere_in_water_um2_per_um3": {"400 to 700 nm": 24, "700 to 1350 nm": 7.1}, "mean_interband_ε2_from_800_to_2500_nm": 29}, "ground_state": {"method": "r²SCAN", "program": "dft", "energy_above_hull_meV_per_atom": 21, "magnetic_order": "none"}, "notes_on_the_results": {"notes": ["The free electrons' plasma energy is 2.54 eV (3.5 along b, 2.3 perpendicular to the ab plane and 1.3 along a). The plasmon is given for light polarised in the direction in which the crystal conducts best. That polarisation's ε₁ first rises through zero at 4.14 eV, but with an ε₂ of 4.2 that is too damped to count as a plasmon. With such a loss a zero counts only if its width is under a fifth of its energy, and this one's width is 2.12 eV. The lowest zero that is sharp, or has little loss, is the plasmon at 12.74 eV.", "For light polarised in the direction in which the crystal conducts best, the ε₂ of the transitions between bands is already over 1 at 0.3 eV, the lowest energy that is looked at, so no onset is given. A clear window, in which it stays under 1 just above the plasmon, is looked for only where the plasmon lies under 5 eV.", "At 633 nm, by axis, ε is −6.3 + 18i nearly perpendicular to the ab plane, −1.6 + 12i along b and 2.7 + 16i at 3° from a. Depending on the polarisation, the reflectance runs from 47 to 60%, a contrast of 13 points.", "The absorption of a small sphere of it in water has no strong, clear peak between 0.5 and 5 eV, but rises to 70 μm² per μm³ by 5 eV. The sphere's plasmon needs ε₁ near −3.5 and a small ε₂.", "From 0.3 eV, the lowest energy that is looked at, to 2.21 eV, ε₁ is negative for one polarisation and positive for another, and that is the widest of several such stretches. But to count as hyperbolic it has to be larger in size than ε₂ in both, and no such range is 0.05 eV wide. Within that stretch it comes nearest at 0.79 eV, where ε is −20 + 27i along b and 11 + 27i at 9° from a."]}, "run_times": {"this_property": ["r²SCAN single point with independent-particle optics (14 atoms, 225 k-points, 219 bands, k·p interpolation between the k-points): 1.8 min on 16 vCPUs (AMD EPYC)."]}}